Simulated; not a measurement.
{"formula": "Ba2Ag3Zn", "space_group": "Fmmm", "property": "Bader charges", "method": {"name": "r²SCAN, with Bader's analysis of the density", "program": "our DFT code", "known_error": "In our tests on over 100 crystals, our DFT code's and VASP's mean charges of an element differed by 0.01 e in the median, and by about 0.3 e at most, in perchlorates, where our DFT code's match a calculation with all the electrons."}, "notes": ["A Bader charge is not an oxidation state: in a salt it's usually smaller, and in an alloy it also counts how the atoms share the space.", "Our own script averages the atoms' charges, and gives any maximum of the density on a bond between two like atoms of a non-metal or metalloid to those atoms.", "Electrons between the atoms, as in an electride, count as an atom's unless the density has a maximum there."], "values": {"mean_charges_e": {"Ba": 1.24, "Ag": -0.72, "Zn": -0.32}, "mean_basin_volumes_Å3": {"Ba": 29.4, "Ag": 30.8, "Zn": 25.4}}, "structure": {"cell": {"a": 8.98, "b": 9.52, "c": 16.514}, "sites": [["Ba", "8f", 0.25, 0.25, 0.25], ["Ba", "8g", 0.2474, 0, 0], ["Ag", "8i", 0, 0, 0.1712], ["Ag", "16m", 0, 0.2426, 0.4146], ["Zn", "8i", 0, 0, 0.3335]], "relaxed_in": "r²SCAN", "starting_structure": "a calculated one from the Alexandria database"}, "ground_state": {"method": "r²SCAN", "program": "our DFT code", "energy_above_hull_meV_per_atom": 12, "magnetic_order": "none"}, "run_times": {"this_property": ["Our DFT code, r²SCAN single point with Bader charges (12 atoms, 256 k-points): 14 s on 16 vCPUs (AMD EPYC)."]}}